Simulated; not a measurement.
{"formula": "NaLi3Pa4O12", "space_group": "Im-3", "property": "effective masses", "method": {"name": "r²SCAN without spin–orbit coupling or phonons, as the bare bands' conductivity masses, averaged over each edge's carriers at 300 K", "program": "The DFT code and BoltzTraP2 26.3.1"}, "notes": ["The distance to the next band is the least at one k-point, among the states within 0.1 eV of the edge.", "In reality an actinide's 5f bands are much changed by spin–orbit coupling and by correlation, which are left out, so the figures for any edge that is made of them are only a rough guide.", "The remaining notes are on the crystal's structure and ground state.", "Few compounds of Pa have been made, so a missing competing phase is likelier than usual.", "Where empty 5f levels set the gap, that in r²SCAN can be far narrower than a hybrid functional's, and we haven't tested it against measurement.", "With spin–orbit coupling a gap in r²SCAN is usually too narrow, so it needn't be nearer the real one than the gap without."], "caution": "Some of these results are doubtful; see the notes after them.", "values": {"electron_mass_mₑ": 3.9, "electron_density_of_states_mass_mₑ": 3.6, "effective_density_of_conduction_states_at_300_K_per_cm3": 1.7e+20, "conduction_bottom_at": "H", "distance_to_the_next_conduction_band_eV": 0.24, "hole_mass_mₑ": 3.6, "hole_density_of_states_mass_mₑ": 8.3, "effective_density_of_valence_states_at_300_K_per_cm3": 6.1e+20, "valence_top_at": "H", "distance_to_the_next_valence_band_eV": 0.0}, "structure": {"cell": {"a": 8.164}, "sites": [["Na", "2a", 0, 0, 0], ["Li", "6b", 0, 0.5, 0.5], ["Pa", "8c", 0.25, 0.25, 0.25], ["O", "24g", 0, 0.1761, 0.307]], "relaxed_in": "r²SCAN", "starting_structure": "a calculated one from the Alexandria database"}, "ground_state": {"method": "r²SCAN", "program": "dft", "energy_above_hull_meV_per_atom": 79, "magnetic_order": "none"}, "notes_on_the_results": {"notes": ["Three bands meet at the valence top, to within 5 meV.", "With spin–orbit coupling the valence top is at Γ, so the holes' masses may differ from these."], "on_the_method": {"known_error": "We have no test on bands as narrow as its electrons' and holes', whose masses depend strongly on the functional, and whose real carriers often hop as small polarons."}}, "run_times": {"this_property": ["r²SCAN single point with band energies (20 atoms, 32 k-points, bands at 18 k-points): 8 s on 4 vCPUs (AMD EPYC).", "r²SCAN single point with band energies, 4 runs (20 atoms, 32 k-points): from 14 s (bands at 112 k-points) to 57 s (bands at 320 k-points) on 16 vCPUs (Intel Xeon), summing to 2.1 min.", "BoltzTraP2, band interpolation and Boltzmann transport (20 atoms, 10 bands, 240 irreducible k-points): 5 s on 4 vCPUs (AMD EPYC).", "Together these used 35 vCPU-minutes."]}}